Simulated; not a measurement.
{"formula": "Sr2CaRhO6", "space_group": "P2_1/c", "property": "phonon spectrum", "method": {"name": "harmonic phonons by finite displacements in r²SCAN", "program": "The DFT code for the forces and phonopy 4.13 for the interpolation, with our own scripts for the force constants and sums", "known_error": "In our tests of r²SCAN on magnetic insulators, mostly with a U, the highest optical frequency at Γ, without any longitudinal shift, was typically 1% from the measured one and at worst 35% (17 crystals), and the entropy, which lacks the spins' part, up to 22% too low (4)."}, "notes": ["The force constants are from frozen waves at 8 distinct wavevectors, on a superlattice that is at least 11 Å across.", "The LO–TO splitting is from Born charges and ε∞ found by perturbation theory with PBEsol+U, on the crystal as relaxed in PBEsol+U, with a U of 3.5 eV on Rh, so the longitudinal modes and the highest frequency are less sure than the rest.", "The sums over the modes are given whether or not the crystal survives to each temperature, and leave out anharmonicity, thermal expansion and the spins' part.", "An instability between the calculated wavevectors could be missed, as could a weak one to a uniform strain.", "The Debye temperature is that of a Debye spectrum with the same mean frequency, and can lie far from the usual one, which rests on the sound waves.", "The dispersion's lines are in the reciprocal axes of the conventional cell, and run from Γ up to the wave that doubles the primitive cell. A point with * is interpolated, which is least sure for the lowest branches, and can make a real mode imaginary. At ζ = 0 the longitudinal modes have their shift for that direction.", "Wavevectors q are in the reciprocal axes of the conventional cell.", "The remaining notes are on the crystal's structure and ground state.", "r²SCAN can choose the wrong magnetic order, or give one to a crystal that really has none."], "caution": "The crystal's structure or ground state is in some doubt; see the notes after the results.", "structure": {"cell": {"a": 5.735, "b": 5.843, "c": 9.931, "beta": 124.85}, "sites": [["Sr", "4e", 0.26, 0.045, 0.75], ["Ca", "2a", 0, 0, 0], ["Rh", "2d", 0.5, 0, 0.5], ["O", "4e", 0.1938, 0.0223, 0.2718], ["O", "4e", 0.2701, 0.6895, 0.0391], ["O", "4e", 0.3582, 0.2306, 0.0441]], "relaxed_in": "r²SCAN", "starting_structure": "a calculated one from the Alexandria database"}, "values": {"has_imaginary_modes": false, "highest_frequency_cm-1": 708, "optical_frequencies_at_gamma_cm-1": [82, 98, 104, 105, 107, 114, 117, 126, 130, 131, 141, 142, 146, 153, 153, 159, 169, 170, 200, 228, 240, 241, 243, 246, 250, 261, 265, 270, 282, 285, 287, 310, 335, 356, 360, 370, 372, 376, 397, 400, 401, 401, 405, 427, 435, 482, 488, 502, 552, 554, 573, 574, 577, 610, 624, 680, 707], "frequencies_at_zone_boundary_cm-1": {"q = (0, 0, 1/2)": [58, 58, 63, 63, 101, 101, 109, 109, 114, 114, 125, 125, 138, 138, 147, 147, 158, 158, 181, 181, 183, 183, 222, 222, 246, 246, 250, 250, 273, 273, 279, 279, 287, 287, 318, 318, 359, 359, 371, 371, 397, 397, 402, 402, 416, 416, 424, 424, 487, 487, 527, 527, 555, 555, 575, 575, 672, 672, 700, 700], "q = (1/2, 0, 0)": [62, 72, 74, 83, 84, 94, 96, 104, 107, 108, 111, 123, 146, 152, 154, 154, 165, 170, 181, 183, 185, 188, 218, 231, 246, 248, 255, 256, 270, 274, 290, 291, 295, 296, 304, 314, 363, 365, 373, 373, 377, 380, 389, 397, 427, 432, 433, 433, 494, 504, 522, 525, 547, 556, 569, 574, 687, 691, 703, 703], "q = (1/2, 1/2, 1/2)": [65, 65, 84, 84, 91, 91, 98, 98, 109, 109, 119, 119, 123, 123, 143, 143, 149, 149, 173, 173, 199, 199, 234, 234, 241, 241, 244, 244, 264, 264, 286, 286, 300, 300, 327, 327, 356, 356, 377, 377, 390, 390, 400, 400, 430, 430, 435, 435, 505, 505, 564, 564, 580, 580, 603, 603, 618, 618, 688, 688], "q = (0, 1/2, 1/2)": [67, 67, 80, 80, 91, 91, 94, 94, 111, 111, 114, 114, 157, 157, 158, 158, 170, 170, 183, 183, 190, 190, 217, 217, 257, 257, 262, 262, 265, 265, 286, 286, 296, 296, 314, 314, 367, 367, 375, 375, 380, 380, 393, 393, 423, 423, 428, 428, 506, 506, 521, 521, 557, 557, 568, 568, 688, 688, 704, 704], "q = (1/2, 1/2, 0)": [72, 72, 77, 77, 89, 89, 94, 94, 105, 105, 110, 110, 143, 143, 148, 148, 165, 165, 172, 172, 193, 193, 233, 233, 242, 242, 252, 252, 264, 264, 292, 292, 307, 307, 323, 323, 357, 357, 378, 378, 383, 383, 391, 391, 429, 429, 436, 436, 515, 515, 538, 538, 574, 574, 591, 591, 662, 662, 685, 685], "q = (1/2, 0, 1/2)": [78, 78, 78, 78, 89, 89, 97, 97, 106, 106, 126, 126, 134, 134, 154, 154, 162, 162, 178, 178, 182, 182, 225, 225, 244, 244, 267, 267, 277, 277, 279, 279, 283, 283, 320, 320, 368, 368, 370, 370, 376, 376, 396, 396, 431, 431, 432, 432, 501, 501, 524, 524, 555, 555, 587, 587, 678, 678, 696, 696], "q = (0, 1/2, 0)": [79, 79, 82, 82, 88, 88, 96, 96, 106, 106, 119, 119, 132, 132, 165, 165, 166, 166, 175, 175, 193, 193, 223, 223, 252, 252, 260, 260, 266, 266, 280, 280, 303, 303, 317, 317, 359, 359, 375, 375, 391, 391, 392, 392, 420, 420, 431, 431, 503, 503, 523, 523, 562, 562, 588, 588, 676, 676, 695, 695]}, "dispersion_cm-1": {"(ζ, 0, 0)": {"ζ = 0": [0, 0, 0, 82, 98, 104, 105, 107, 114, 121, 126, 130, 131, 142, 143, 146, 153, 159, 162, 169, 169, 200, 228, 240, 241, 243, 247, 251, 261, 270, 281, 282, 286, 300, 310, 336, 356, 360, 370, 372, 394, 400, 401, 401, 405, 411, 427, 435, 482, 488, 502, 552, 554, 574, 576, 610, 624, 653, 680, 707], "ζ = 1/4*": [47, 59, 79, 82, 87, 95, 97, 106, 109, 113, 119, 133, 136, 147, 148, 150, 156, 164, 166, 169, 181, 184, 232, 234, 235, 248, 253, 258, 267, 278, 280, 282, 291, 303, 314, 322, 357, 360, 368, 368, 386, 388, 396, 398, 416, 421, 432, 434, 491, 492, 510, 542, 553, 555, 579, 581, 672, 672, 689, 707], "ζ = 1/2": [62, 72, 74, 83, 84, 94, 96, 104, 107, 108, 111, 123, 146, 152, 154, 154, 165, 170, 181, 183, 185, 188, 218, 231, 246, 248, 255, 256, 270, 274, 290, 291, 295, 296, 304, 314, 363, 365, 373, 373, 377, 380, 389, 397, 427, 432, 433, 433, 494, 504, 522, 525, 547, 556, 569, 574, 687, 691, 703, 703]}, "(0, ζ, 0)": {"ζ = 0": [0, 0, 0, 82, 98, 104, 106, 107, 114, 117, 126, 130, 131, 141, 144, 146, 153, 153, 169, 169, 169, 200, 238, 240, 241, 246, 246, 250, 264, 265, 271, 285, 287, 288, 321, 335, 356, 370, 372, 376, 391, 397, 400, 401, 404, 405, 427, 435, 482, 488, 502, 552, 573, 573, 577, 610, 624, 640, 680, 707], "ζ = 1/4*": [46, 50, 70, 88, 95, 98, 100, 103, 111, 117, 121, 127, 131, 135, 149, 153, 157, 161, 168, 171, 179, 200, 229, 232, 246, 247, 250, 256, 268, 269, 279, 281, 294, 303, 313, 324, 358, 364, 373, 380, 388, 388, 399, 400, 409, 410, 432, 434, 491, 496, 508, 543, 562, 569, 579, 602, 654, 656, 683, 708], "ζ = 1/2": [79, 79, 82, 82, 88, 88, 96, 96, 106, 106, 119, 119, 132, 132, 165, 165, 166, 166, 175, 175, 193, 193, 223, 223, 252, 252, 260, 260, 266, 266, 280, 280, 303, 303, 317, 317, 359, 359, 375, 375, 391, 391, 392, 392, 420, 420, 431, 431, 503, 503, 523, 523, 562, 562, 588, 588, 676, 676, 695, 695]}, "(0, 0, ζ)": {"ζ = 0": [0, 0, 0, 82, 98, 104, 105, 107, 114, 121, 126, 130, 131, 142, 146, 152, 153, 156, 159, 169, 169, 200, 228, 240, 241, 243, 247, 252, 261, 270, 279, 282, 285, 300, 310, 337, 356, 360, 370, 376, 394, 400, 401, 401, 404, 405, 427, 435, 482, 488, 502, 554, 554, 573, 574, 610, 624, 651, 680, 707], "ζ = 1/4*": [31, 34, 65, 78, 87, 99, 106, 109, 110, 123, 125, 129, 133, 141, 146, 151, 155, 159, 171, 173, 174, 194, 221, 234, 241, 247, 247, 252, 264, 274, 279, 281, 283, 298, 312, 329, 358, 360, 370, 374, 395, 399, 402, 402, 406, 411, 424, 432, 484, 488, 507, 553, 555, 564, 574, 578, 660, 661, 685, 707], "ζ = 1/2": [58, 58, 63, 63, 101, 101, 109, 109, 114, 114, 125, 125, 138, 138, 147, 147, 158, 158, 181, 181, 183, 183, 222, 222, 246, 246, 250, 250, 273, 273, 279, 279, 287, 287, 318, 318, 359, 359, 371, 371, 397, 397, 402, 402, 416, 416, 424, 424, 487, 487, 527, 527, 555, 555, 575, 575, 672, 672, 700, 700]}}, "density_of_states": {"bin_width_cm-1": 40, "percent_of_modes": [0, 4, 14, 9, 9, 4, 11, 8, 3, 11, 7, 0, 4, 4, 6, 0, 3, 4]}, "mean_frequency_cm-1": 306, "mean_frequency_by_element_cm-1": {"Sr": 122, "Ca": 257, "Rh": 267, "O": 382}, "debye_temperature_of_the_mean_frequency_K": 587, "widest_gap_cm-1": 44, "branch_groups": [{"branches": 22, "range_cm-1": [0, 200], "kinetic_energy_percent": {"Sr": 51, "O": 30, "Rh": 15}}, {"branches": 14, "range_cm-1": [217, 337], "kinetic_energy_percent": {"O": 58, "Ca": 33}}, {"branches": 12, "range_cm-1": [355, 438], "kinetic_energy_percent": {"O": 84, "Rh": 12}}, {"branches": 8, "range_cm-1": [482, 610], "kinetic_energy_percent": {"O": 93}}, {"branches": 4, "range_cm-1": [618, 708], "kinetic_energy_percent": {"O": 93}}], "zero_point_energy_meV_per_atom": 56.9, "vibrational_free_energy_meV_per_atom": {"50 K": 57, "100 K": 55, "200 K": 43, "298 K": 24, "600 K": -74, "1000 K": -260}, "vibrational_entropy_J_per_K_mol_atoms": {"50 K": 1.7, "100 K": 6.2, "200 K": 15.3, "298 K": 22.8, "600 K": 38.3, "1000 K": 50.6}, "isochoric_heat_capacity_J_per_K_mol_atoms": {"50 K": 3.9, "100 K": 9.5, "200 K": 16.8, "298 K": 20.3, "600 K": 23.5, "1000 K": 24.4}, "isochoric_specific_heat_at_298_K_J_per_g_K": 0.489, "mean_on_site_force_constant_N_per_m": {"Sr": 94, "Ca": 169, "Rh": 603, "O": 165}, "rms_displacement_along_one_axis_at_298_K_Å": {"Sr": 0.093, "Ca": 0.073, "Rh": 0.06, "O": 0.096}, "rms_displacement_along_one_axis_at_0_K_Å": {"Sr": 0.043, "Ca": 0.044, "Rh": 0.03, "O": 0.061}, "rms_displacement_by_axis_at_298_K_Å": {"Sr": {"a": 0.094, "b": 0.093, "c": 0.093}, "Ca": {"a": 0.074, "b": 0.073, "c": 0.075}, "Rh": {"a": 0.059, "b": 0.06, "c": 0.06}, "O": {"a": 0.095, "b": 0.096, "c": 0.096}}}, "ground_state": {"method": "r²SCAN", "program": "dft", "energy_above_hull_meV_per_atom": 0, "magnetic_order": "antiferromagnetic"}, "notes_on_the_results": {"notes": ["The optical frequencies at Γ are without the shift of the longitudinal modes, which takes none above the highest.", "The zone's boundary is listed only where a wave doubles the cell. The softest mode there has 49% of its kinetic energy on Sr, 23% on O and 20% on Rh, and moves the atoms mostly along a.", "The forces are those of its calculated antiferromagnetic order at 0 K.", "The remaining notes are on the crystal's structure and ground state.", "Without a U, the gap in r²SCAN of a compound with moments on an open d shell can be several times too narrow.", "The ground state leaves out spin–orbit coupling, which is strong on Rh, and can change or remove the moments, and with them the order and any gap."]}, "run_times": {"this_property": ["r²SCAN single point, 145 runs (spin-polarised): from 48 s (20 atoms, 192 k-points) to 6.5 min (40 atoms, 96 k-points) on 16 vCPUs, summing to 6.1 h.", "PBEsol+U single point, 12 runs (20 atoms, spin-polarised): from 16 s (24 k-points, light settings) to 30 s (36 k-points) on 4 vCPUs (Intel Xeon), summing to 4.7 min.", "PBEsol+U single point, 2 runs (20 atoms, spin-polarised): 24 s (150 k-points) and 36 s (192 k-points) on 16 vCPUs (Intel Xeon).", "PBEsol+U search for the lowest filling of the orbitals, 2 runs (20 atoms, spin-polarised, light settings): 13 s (8 k-points) and 18 s (12 k-points) on 4 vCPUs (Intel Xeon).", "PBEsol+U relaxation (20 atoms, 72 k-points, spin-polarised, 5 steps): 28 s on 16 vCPUs (Intel Xeon).", "PBEsol+U single point with band energies, 3 runs (20 atoms, 150 k-points, spin-polarised): from 25 s (bands at 15 k-points) to 51 s (bands at 261 k-points) on 16 vCPUs (Intel Xeon), summing to 1.7 min.", "PBEsol+U DFPT permittivity and Born charges with their ground state (20 atoms, 150 k-points, further k-points of its own for the field's response, spin-polarised): 15 min on 16 vCPUs (Intel Xeon).", "phonopy, phonon spectrum and thermal properties from given force constants (20 atoms): 5 s on 4 vCPUs (AMD EPYC).", "phonopy, phonon density of states from given force constants (20 atoms): 2 s on 4 vCPUs (AMD EPYC).", "phonopy, phonon dispersion from given force constants (20 atoms): 1 s on 4 vCPUs (AMD EPYC).", "Together these used 103 vCPU-hours."]}}